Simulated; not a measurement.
{"formula": "CuRh2S4", "space_group": "Fd-3m", "property": "sound speeds, the Debye temperature, and rough estimates of the thermal conductivity", "method": {"name": "Christoffel's equation for sound, starting from the crystal as relaxed in SCAN", "program": "VASP 6.6.1", "run_in": "SCAN", "by_quantity": ["Debye temperature, longitudinal speed of sound, transverse speed of sound: SCAN, from the elastic constants"], "in_general": "The elastic constants, from strained cells in the ground state's own method, give the speeds and the Debye temperature. Cahill's model gives the conductivity of a glass, and Slack's formula a rough one for the crystal, with no scattering calculated and the anharmonicity guessed from Poisson's ratio. In our test on 51 measured crystals, with r²SCAN's elastic constants, Slack's was typically off by a factor of 2.6, either way. The ground state's own program gives the stresses. Our own scripts fit the elastic constants to them, and apply the published formulas."}, "values": {"longitudinal_sound_speed_of_a_polycrystal_in_km/s": 5.51, "shear_sound_speed_of_a_polycrystal_in_km/s": 2.55, "Debye_mean_of_the_sound_speeds_in_km/s": 2.87, "highest_sound_speed_in_any_direction_in_km/s": 5.72, "lowest_sound_speed_in_any_direction_in_km/s": 2.35, "acoustic_impedance_of_a_polycrystal_in_MRayl": 31.0, "Debye_temperature_from_the_elastic_constants_in_K": 334, "least_lattice_thermal_conductivity_at_300_K_by_Cahill's_model_in_W/(m_K)": 0.81, "lattice_thermal_conductivity_at_300_K_by_Slack's_formula_in_W/(m_K)": null}, "structure": {"origin_choice": 2, "cell": {"a": 9.787}, "sites": [["Cu", "8a", 0.125, 0.125, 0.125], ["Rh", "16d", 0.5, 0.5, 0.5], ["S", "32e", 0.2589, 0.2589, 0.2589]], "relaxed_in": "SCAN", "starting_structure": "a measured one from the Crystallography Open Database"}, "notes_on_the_results": {"notes": ["Sound, from the elastic constants by VASP's SCAN: in a polycrystal 5.51 km/s lengthwise and 2.55 in shear, from a bulk modulus of 122 GPa, a shear modulus of 36.7 GPa and a density of 5.63 g/cm³. Its acoustic impedance is 31.0 MRayl.", "The three waves' speeds in km/s are 5.72, 2.35 and 2.35 along a. Over all directions they range from 2.35 to 5.72.", "Debye temperature: 334 K, from a mean speed of 2.87 km/s, which is over the single crystal's directions and weights the slowest waves most.", "Cahill's model gives 0.81 W/(m K) at 300 K for the conductivity that its lattice would have as a glass, which is roughly the least that it could have.", "In SCAN it is a metal, whose electrons carry and scatter heat, so Slack's estimate is left out."]}, "run_times": {"this_calculation": ["The learned potential PET-OMat, finite-difference Hessian to precondition DFT's relaxation, 2 runs (14 atoms): 9 to 10 s each on 4 vCPUs (Intel Xeon).", "VASP, SCAN relaxation in a fixed cell for the elastic constants, 2 runs (14 atoms, 9×9×9 k-mesh): 26 min (3 steps) and 27 min (5 steps) on 32 vCPUs (Intel Xeon).", "Together these used 28 vCPU-hours."]}}